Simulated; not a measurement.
{"formula": "Pa2AgAl3", "space_group": "P6_3/mmc", "property": "plasma frequency and Fermi velocity", "method": {"name": "r²SCAN", "program": "The DFT code and BoltzTraP2 26.3.1", "known_error": "In our tests on 28 metals, its plasma frequencies missed the measured ones by 13% in the median and were mostly too high, most of all in the magnets Fe and FeSn, at 1.7 and 2.6 times the measured."}, "notes": ["BoltzTraP2 interpolated the bands from 3680 irreducible k-points. The sums over the Fermi surface are at 300 K, without spin–orbit coupling, averaged over magnetic domains. The plasma frequency is Drude's, unscreened. All electrons are taken to have one mean free path λ, which isn't calculated. Correlations that make electrons heavier are left out.", "In reality an actinide's 5f bands are much changed by spin–orbit coupling and by correlation, which are left out, so these figures are only a rough guide wherever those bands reach the Fermi level.", "These are the figures of the magnetic order that is given, and can change much with that order.", "The remaining notes are on the crystal's structure and ground state.", "Few compounds of Pa have been made, so a missing competing phase is likelier than usual.", "A partly filled 5f shell has several states in r²SCAN, and a calculation can end in one that is up to 0.1 eV per atom above the lowest, with another gap and another ranking of the magnetic orders. In our tests, r²SCAN's volumes for metals with moments on uranium, plutonium or americium ran from 6% too small to 15% too large.", "The ground state's moments on protactinium are the spins alone, without the orbital moments that spin–orbit coupling brings. The real moments on protactinium, and their order, may be quite different, and in many such metals they vanish.", "DFT can miss strong correlation in the 5f bands of protactinium, so the real states at the Fermi level may be quite different."], "caution": "The crystal's structure or ground state is in some doubt; see the notes after the results.", "structure": {"cell": {"a": 5.693, "c": 8.501}, "sites": [["Pa", "4f", "1/3", "2/3", 0.0913], ["Ag", "2a", 0, 0, 0], ["Al", "6h", 0.8269, 0.6538, 0.25]], "relaxed_in": "r²SCAN", "starting_structure": "a calculated one from the Open Quantum Materials Database"}, "values": {"plasma_frequency_eV": 1.95, "rms_fermi_velocity_1e5_m_per_s": 2.02, "resistivity_times_mean_free_path_1e-16_ohm_m2": 29.2, "lowest_plasma_frequency_eV": 1.94, "highest_plasma_frequency_eV": 1.96, "resistivity_times_mean_free_path_along_best_axis_1e-16_ohm_m2": 28.4, "resistivity_times_mean_free_path_along_worst_axis_1e-16_ohm_m2": 30.8}, "ground_state": {"method": "r²SCAN", "program": "dft", "energy_above_hull_meV_per_atom": 0, "magnetic_order": "antiferromagnetic"}, "notes_on_the_results": {"notes": ["The plasma frequency is 1.94 eV in the ab plane and 1.96 along c, with a root mean square of 1.95. On their own k-mesh, these sums have 0.71 states per eV and atom at the Fermi level.", "The resistivity times λ is 28.4 × 10⁻¹⁶ Ω m² in the ab plane and 30.8 along c, with a harmonic mean of 29.2.", "The remaining notes are on the crystal's structure and ground state.", "DFT often gives a metal weak moments that the real one lacks, so this one's may not be real."]}, "run_times": {"this_property": ["r²SCAN single point with band energies, 21 runs (24 atoms, 300 k-points, spin-polarised): from 1.7 min (bands at 36 k-points) to 6.6 min (bands at 460 k-points) on 16 vCPUs, summing to 88 min.", "BoltzTraP2, band interpolation and Boltzmann transport, 5 runs (24 atoms, 38 bands): from 6 s (36 irreducible k-points) to 19 s (1,344 irreducible k-points) on 4 vCPUs, summing to 45 s.", "BoltzTraP2, band interpolation and Boltzmann transport (24 atoms, 38 bands, 3,680 irreducible k-points): 64 s on 32 vCPUs (AMD EPYC).", "Together these used 24 vCPU-hours."]}}